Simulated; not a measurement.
{"formula": "Ba3AgAu3", "space_group": "Imm2", "property": "plasma frequency and Fermi velocity", "method": {"name": "r²SCAN", "program": "The DFT code and BoltzTraP2 26.3.1", "known_error": "In our tests on 28 metals, its plasma frequencies missed the measured ones by 13% in the median and were mostly too high, most of all in the magnets Fe and FeSn, at 1.7 and 2.6 times the measured."}, "notes": ["BoltzTraP2 interpolated the bands from 1163 irreducible k-points. The sums over the Fermi surface are at 300 K, without spin–orbit coupling. The plasma frequency is Drude's, unscreened. All electrons are taken to have one mean free path λ, which isn't calculated. Correlations that make electrons heavier are left out."], "structure": {"cell": {"a": 4.485, "b": 4.707, "c": 21.294}, "sites": [["Ba", "2a", 0, 0, 0], ["Ba", "2a", 0, 0, 0.3652], ["Ba", "2b", 0, 0.5, 0.1782], ["Ag", "2b", 0, 0.5, 0.7471], ["Au", "2a", 0, 0, 0.5337], ["Au", "2a", 0, 0, 0.8264], ["Au", "2b", 0, 0.5, 0.6171]], "relaxed_in": "r²SCAN", "starting_structure": "a calculated one from the Alexandria database"}, "values": {"plasma_frequency_eV": 3.29, "rms_fermi_velocity_1e5_m_per_s": 4.47, "resistivity_times_mean_free_path_1e-16_ohm_m2": 22.9, "lowest_plasma_frequency_eV": 3.02, "highest_plasma_frequency_eV": 3.68, "resistivity_times_mean_free_path_along_best_axis_1e-16_ohm_m2": 19.9, "resistivity_times_mean_free_path_along_worst_axis_1e-16_ohm_m2": 26.6}, "ground_state": {"method": "r²SCAN", "program": "dft", "energy_above_hull_meV_per_atom": 19, "magnetic_order": "none"}, "notes_on_the_results": {"notes": ["The plasma frequency is 3.68 eV along b, 3.14 along c and 3.02 along a, with a root mean square of 3.29. On their own k-mesh, these sums have 0.67 states per eV and atom at the Fermi level.", "The resistivity times λ is 19.9 × 10⁻¹⁶ Ω m² along b, 23.3 along c and 26.6 along a, with a harmonic mean of 22.9."]}, "run_times": {"this_property": ["r²SCAN single point with band energies (7 atoms, 200 k-points, bands at 73 k-points): 32 s on 4 vCPUs (AMD EPYC).", "r²SCAN single point with band energies, 6 runs (7 atoms, 200 k-points): from 17 s (bands at 192 k-points) to 47 s (bands at 1,163 k-points) on 16 vCPUs (AMD EPYC), summing to 2.5 min.", "BoltzTraP2, band interpolation and Boltzmann transport, 4 runs (7 atoms, 4 bands): from 5 s (73 irreducible k-points) to 11 s (1,163 irreducible k-points) on 4 vCPUs (AMD EPYC), summing to 26 s.", "Together these used 45 vCPU-minutes."]}}